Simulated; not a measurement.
{"formula": "Ni2SiP", "space_group": "Pbca", "property": "Bader charges", "method": {"name": "r²SCAN, with Bader's analysis of the density", "program": "our DFT code", "known_error": "In our tests on over 100 crystals, our DFT code's and VASP's mean charges of an element differed by 0.01 e in the median, and by about 0.3 e at most, in perchlorates, where our DFT code's match a calculation with all the electrons."}, "notes": ["Sites are numbered by element in the order of the structure's list, and are given only where an element's atoms differ by 0.05 e or more.", "A Bader charge is not an oxidation state: in a salt it's usually smaller, and in an alloy it also counts how the atoms share the space.", "Our own script averages the atoms' charges, and gives any maximum of the density on a bond between two like atoms of a non-metal or metalloid to those atoms.", "Electrons between the atoms, as in an electride, count as an atom's unless the density has a maximum there."], "values": {"mean_charges_e": {"Ni": -0.12, "Si": 0.55, "P": -0.32}, "charges_of_unlike_sites_e": {"Ni1": -0.19, "Ni2": -0.05}, "mean_basin_volumes_Å3": {"Ni": 11.1, "Si": 11.7, "P": 15.2}}, "structure": {"cell": {"a": 4.944, "b": 13.552, "c": 5.867}, "sites": [["Ni", "8c", 0.0128, 0.0651, 0.2003], ["Ni", "8c", 0.0139, 0.6773, 0.6964], ["Si", "8c", 0.1827, 0.0603, 0.577], ["P", "8c", 0.1818, 0.6805, 0.0589]], "relaxed_in": "r²SCAN", "starting_structure": "a calculated one from the Materials Project"}, "ground_state": {"method": "r²SCAN", "program": "our DFT code", "energy_above_hull_meV_per_atom": 23, "magnetic_order": "none"}, "run_times": {"this_property": ["Our DFT code, r²SCAN single point with Bader charges (32 atoms, 240 k-points): 62 s on 16 vCPUs (AMD EPYC)."]}}